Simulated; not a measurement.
{"compound": "Al(py)Cl3", "formula": "C5H5AlCl3N", "g_per_mol": 212.4, "ligands_with_charges_guessed_from_their_bond_lengths": {"py": "c1ccncc1, bound by 1 N in the start", "Cl": "[Cl-], bound by 1 Cl in the start"}, "crystal": "This packing is hypothetical. The start is the measured structure of Ga(py)Cl3 (at 123 K, Alexey Y. Timoshkin et al., 2012, doi:10.1021/ic301507c; COD 4330861), with its Ga replaced by Al. A real crystal of the compound, if there is one, may pack or join in another way, which would probably make it less volatile. As it's used here, it's in P2_1/c and is made of molecules, with 4 C5H5AlCl3N in a primitive cell.", "method": "Plane-wave PAW DFT in VASP 6.6.1, at 520 eV, without spin–orbit coupling. rev-vdW-DF2 relaxed the crystal, with its cell and in its starting symmetry unless a mode at Γ proved clearly unstable, and the free molecule. r²SCAN-D4, r²SCAN+rVV10 and, in all but the dearest crystals, PBE0-D4 are single points on those structures. The compound is taken to stay this crystal and to evaporate whole: melting, other crystal forms, the loss of a ligand and decomposition weren't calculated, so a value doesn't show that it can be sublimed. Each molecule is in a cube that keeps it over 9 Å from its images, with a dipole correction. The crystal's k-mesh is 3×2×1 for its energies, in a primitive cell of 6.3×9.0×15.8 Å. PBE0's exact exchange is cut off at 7 Å in both phases. No larger or smaller molecule was tried in the vapour. Its vibrations weren't calculated, so it has no vapour pressure, and the crystal's stability is untested.", "known_errors": ["In a check against measurements, rev-vdW-DF2 met our marks for enthalpies and temperatures, but missed our mark for changes between like compounds. They're mostly halides, carbonyls, cyclopentadienyls and β-diketonates, with no amide or alkoxide. Some vibrations, single points and gases' shapes were redone after its first scores.", "On 69 measured crystals the enthalpy's mean error was 13% in rev-vdW-DF2, 13% in r²SCAN-D4, 19% in r²SCAN+rVV10 and 11% in PBE0-D4, with biases of +8%, +3%, +17% and +3%. Part of that is the measurements', as two of one compound differ by 13% on average, in the 39 that have several. In rev-vdW-DF2 the change between 92 like pairs was off by 14 kJ/mol (81% of its mean size), with the right sign in 40 of the 53 changes of 10 kJ/mol or more.", "On 29, the kelvins at which a measured pressure is reached were off by 8%, 12%, 8% and 12%, in that order of methods, and the pressures by a mean 1.0, 1.6, 1.0 and 1.7 powers of ten. For the 16 metal-organics, hypothetical packings included, log10 of the calculated pressure over the measured one averaged +1.2, +1.9, +0.1 and +2.4, and 9 M(acac)3's entropies of sublimation were 12 to 20% too high, which r²SCAN+rVV10's high enthalpies offset.", "Hypothetical packings were off by 24% in 25 enthalpies and 15% in 6 temperatures, in rev-vdW-DF2. The worst temperature, ZrBr4's, was off by -44%.", "A second DFT program, our DFT code, repeated 44 early crystals' static energies on the same structures. It differed by a mean 1.5% in r²SCAN+rVV10, but was always lower in rev-vdW-DF2: by 4 to 7% for compounds with carbon, and by up to 18% for halides.", "In small crystals, 680 eV (six tested) or finer grids (five) moved the static energies by 0.6% at most. Another 3 Å on the least vacuum and the mesh's least repeat (eleven) moved them by up to 0.3%, or 2% in SbI3. A larger cell for the vibrations moved six crystals' entropies by up to 1.6%, and their lowest optical modes by up to 7%, but in 39 whose first cell had forces of over 0.04 eV/Å it moved the entropy by up to 6%, and in 17 of those a low mode by 10 to 58%. ", "For a random 30 early molecules of over 35 atoms, a longer search of the gas's shapes, from another seed, gained at most 0.6 kJ/mol (0.3% of the static energy). "], "spin": {"net_unpaired_electrons": "0", "about": "No other spin of the crystal's own molecule was calculated."}, "sublimation": [{"change": "Al(py)Cl3, crystal → Al(py)Cl3, gas", "static_energy_kJ_per_mol": {"rev-vdW-DF2": 115.5, "r²SCAN-D4": 109.4, "r²SCAN+rVV10": 117.0, "PBE0-D4": 114.6, "range": "7.6 kJ/mol, 7% of their mean size"}, "enthalpy_at_298_K_kJ_per_mol_guessed_as_2RT_less": {"rev-vdW-DF2": 110.6, "r²SCAN-D4": 104.5, "r²SCAN+rVV10": 112.0, "PBE0-D4": 109.7, "range": "7.5 kJ/mol, 7% of their mean size"}}], "parts_of_the_first_static_energy_kJ_per_mol": {"parting_the_rigid_molecules_in_rev-vdW-DF2": 123.4, "their_relaxing_in_the_gas_in_rev-vdW-DF2": -7.9, "the_D4_term_of_r²SCAN-D4": 45.3, "the_D4_term_of_PBE0-D4": 84.1}, "in_rev-vdW-DF2": {"mean_bonds_Å": {"relaxed_crystal": {"Al–Cl": 2.14, "Al–N": 1.941}, "gas": {"Al–Cl": 2.126, "Al–N": 1.988}}, "crystal": {"density_g_per_cm3": 1.602, "short_contacts_between_molecules_Å": {"Cl···H": 2.67, "Cl···N": 3.36, "Cl···C": 3.49, "Cl···Al": 4.09}, "space_group": "P2_1/c", "hall_symbol": "-P 2ybc", "cell_Å_and_degrees": [6.345, 15.833, 9.745, 90.0, 115.875, 90.0], "fractional_sites": "Cl 0.5490 0.1296 0.5253; Cl 0.1501 0.1884 0.7191; Cl 0.8385 0.1320 0.9283; Al 0.8143 0.1883 0.7221; N 0.7356 0.3066 0.7241; C 0.6402 0.4778 0.7218; C 0.8679 0.4477 0.8044; C 0.4613 0.4208 0.6409; C 0.9096 0.3619 0.8040; C 0.5146 0.3357 0.6437; H 0.6023 0.5452 0.7202; H 0.0136 0.4902 0.8688; H 0.2808 0.4417 0.5751; H 0.0851 0.3355 0.8662; H 0.3813 0.2889 0.5805"}, "gas": {"Al(py)Cl3": {"search": "The learned potential OrbMol-v2 relaxed 16 shaken starts, with any groups turned, and no other isomer tried. DFT relaxed the shape that it has in the crystal's start, and the potential's lowest. They ended within 0.3 kJ/mol.", "ligand_atoms_at_bonding_distance": "Al has 3 Cl and 1 N", "dipole_D": 9.12, "structure_Å": "Cl 0.272 -1.881 1.669; Cl -2.262 0.537 0.996; Cl -1.157 -1.664 -1.626; Al -0.711 -0.687 0.210; N 0.686 0.644 -0.267; C 2.640 2.540 -0.814; C 2.148 2.385 0.483; C 2.136 1.729 -1.830; C 1.172 1.428 0.721; C 1.159 0.791 -1.522; H 3.407 3.285 -1.029; H 2.513 2.997 1.306; H 2.492 1.817 -2.856; H 0.752 1.265 1.714; H 0.725 0.127 -2.272"}}}, "run_times": ["r²SCAN single point on a molecule, to choose its spin, in VASP (15 atoms): 47 s on 16 vCPUs (AMD EPYC).", "rev-vdW-DF2 relaxation of a crystal and its cell in VASP (60 atoms): 293 s on 16 vCPUs (Intel Xeon).", "single points on a crystal, up to r²SCAN+rVV10, in VASP (60 atoms): 218 s on 16 vCPUs (AMD EPYC).", "single points on a crystal, up to PBE0, in VASP (60 atoms): 1,254 s on 16 vCPUs (AMD EPYC).", "rev-vdW-DF2 single point on a molecule in its crystal's shape, in VASP (15 atoms): 49 s on 16 vCPUs (AMD EPYC).", "a search of a molecule's shapes, with the learned potential OrbMol-v2 (15 atoms): 22 s on 8 vCPUs (Intel Xeon).", "rev-vdW-DF2 relaxation of a molecule in VASP, 2 runs (15 atoms): 300 to 918 s each on 16 vCPUs (AMD EPYC).", "single points on a molecule, up to r²SCAN+rVV10, in VASP (15 atoms): 198 s on 16 vCPUs (AMD EPYC).", "single points on a molecule, up to PBE0, in VASP (15 atoms): 85 s on 16 vCPUs (Intel Xeon)."]}